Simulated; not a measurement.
{"formula": "Sr2Rh4IrSb3", "space_group": "P-4m2", "property": "magnetic ground state among collinear orders", "method": {"name": "r²SCAN", "program": "dft", "known_error": "On metals with no moment on V to Ni or in an f shell in our tests, it told rightly whether a magnet has a net moment or is an antiferromagnet in 4 of 7, gave moments to 7 of 18 that have no magnetic order, and made weak magnets' moments several times too large. Its competing phases and elements may have used any of our builds. Put on one zero, their energies agreed within 0.13 meV per atom in nine of ten, but about one magnetic run in fifty ended in another state."}, "notes": ["The moments are spins alone, and a site's is that within a sphere whose radius is about 0.4 of its atom's shortest bond.", "A label such as Rh1 counts that element's sites, in the structure's order.", "The values with spin–orbit coupling rest on a further run, with no atom moved and the spins started along c. All the others leave it out."], "caution": "Some of these results are doubtful; see the notes after them.", "structure": {"cell": {"a": 4.458, "c": 10.637}, "sites": [["Sr", "2g", 0, 0.5, 0.2544], ["Rh", "1a", 0, 0, 0], ["Rh", "1b", 0.5, 0.5, 0], ["Rh", "2g", 0, 0.5, 0.6209], ["Ir", "1c", 0.5, 0.5, 0.5], ["Sb", "1d", 0, 0, 0.5], ["Sb", "2g", 0, 0.5, 0.8667]], "relaxed_in": "r²SCAN", "starting_structure": "a calculated one from the Alexandria database"}, "values": {"magnetic_order": "antiferromagnetic", "kind_of_order_is_decided_in_this_method": false, "net_moment_μB_per_formula_unit": 0.0, "site_moments_μB": {"Rh1": [0.11, -0.11], "Rh2": [0.13, -0.13]}, "with_spin_orbit": {"sizes_of_spin_moments_μB": {"Rh": {"from": 0.01, "to": 0.19}}}, "without_it_on_the_same_k_points": {"sizes_of_spin_moments_μB": {"Rh": {"from": 0.01, "to": 0.2}}}, "list_of_orders": [{"order": "the ground state's order (spins opposed in all of the Rh1–Rh1 pairs at 10.64 Å)", "energy_meV_per_magnetic_atom": -2.7}, {"order": "parallel spins", "energy_meV_per_magnetic_atom": -2.6}, {"order": "no moments", "energy_meV_per_magnetic_atom": 0}]}, "ground_state": {"method": "r²SCAN", "program": "dft", "energy_above_hull_meV_per_atom": 36}, "notes_on_the_results": {"notes": ["By their coarse meshes of k-points, the list's energies can be several meV off.", "The magnetic order is undecided, since the lowest states are too close to rank with confidence. The values are for one of them. Spins are parallel out to 9.97 Å, and opposed in all of the Rh1–Rh1 pairs at 10.64 Å and in all of the Rh2–Rh2 pairs at 10.64 Å. The spins form alternating (001) layers, 10.6 Å apart. Only some starts reach its moments, and DFT often gives such a metal moments that the real one lacks, so this one's may not be real.", "This is the lowest state found from 12 collinear starts. The list's distances and energies, per magnetic atom, are from rougher runs with fewer k-points, on the structure relaxed from parallel spins. With the full k-points, and relaxed only where that promised a gain, this state lies 0.3 meV per magnetic atom below parallel spins. Relaxing this order promised next to no gain, so its structure is the one to which the parallel start relaxed. The atoms that count as magnetic here are half of the Rh."]}}